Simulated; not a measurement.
{"material": "amorphous Si₆₃B₂₅Zn₁₂ oxide", "nominal_atomic_percent": {"B": 9.07, "O": 63.7, "Si": 22.87, "Zn": 4.36}, "how_its_cells_were_made": "The learned potential PET-MAD-S 1.6 cooled 6 melts of about 100 atoms (starting temperature 4300 to 4500 K) at 120 K/ps, with its pressure corrected to DFT's, to 45% of their starting temperature, and then to 300 K in a few ps. VASP, in r²SCAN+rVV10 without spin, then relaxed each glass's atoms and volume at 0 K. Springs kept the hot anions from pairing. So fast a quench leaves more disorder than a real glass has, and the composition may really crystallise or unmix.", "cell": "Number 6 of 6. One cell's values scatter about the glass's.", "atoms_in_the_cell": {"B": 8, "O": 62, "Si": 23, "Zn": 4}, "structure": {"method": "A learned potential's quench, last relaxed in r²SCAN+rVV10 by our DFT code.", "cubic_cell_side_angstrom": 11.095, "positions_angstrom": {"B": [[9.81, 10.48, 2.14], [10.28, 7.91, 6.18], [8.79, 3.39, 5.51], [7.95, 5.62, 4.59], [6.6, 8.97, 8.24], [3.98, 6.14, 1.86], [2.88, 5.27, 4.0], [6.6, 3.44, 0.79]], "O": [[3.11, 3.67, 7.52], [10.22, 8.01, 7.55], [5.59, 2.92, 7.2], [2.94, 2.6, 2.4], [5.76, 6.45, 9.54], [7.39, 8.07, 7.57], [4.45, 5.75, 0.65], [7.4, 2.28, 0.67], [6.77, 8.97, 9.61], [3.1, 5.88, 9.54], [2.1, 8.85, 4.33], [11.05, 10.72, 2.74], [5.38, 8.92, 0.83], [0.46, 4.26, 7.71], [9.2, 7.69, 10.03], [10.13, 0.85, 7.69], [6.6, 9.09, 5.3], [9.94, 2.73, 5.84], [7.55, 1.37, 7.97], [0.63, 1.96, 0.53], [4.86, 4.01, 9.54], [2.75, 9.65, 1.09], [0.59, 2.15, 3.49], [3.78, 7.45, 2.2], [9.27, 9.3, 1.96], [4.28, 9.84, 3.1], [9.15, 8.26, 5.49], [2.27, 10.94, 9.91], [0.59, 6.8, 9.32], [1.47, 2.41, 9.18], [0.33, 7.48, 5.59], [6.14, 0.61, 5.89], [2.67, 3.61, 0.08], [1.22, 1.98, 6.63], [4.81, 10.54, 9.96], [7.05, 10.82, 0.32], [10.93, 0.32, 5.21], [1.58, 6.46, 0.61], [2.25, 0.24, 4.04], [0.8, 4.37, 2.1], [2.49, 8.32, 10.03], [9.05, 0.86, 10.12], [4.08, 10.11, 5.62], [7.18, 4.62, 0.57], [7.32, 6.42, 5.56], [7.6, 2.73, 5.63], [8.85, 4.66, 5.07], [2.15, 4.16, 4.32], [3.63, 5.22, 2.83], [2.71, 6.38, 4.78], [0.31, 9.62, 11.01], [5.27, 3.26, 1.16], [9.35, 3.11, 8.8], [7.74, 5.83, 3.31], [5.74, 9.8, 7.63], [0.82, 6.87, 3.07], [9.52, 5.63, 8.62], [10.13, 6.27, 1.25], [0.11, 4.25, 10.32], [4.05, 1.59, 8.79], [9.28, 0.56, 1.52], [3.84, 1.29, 0.34]], "Si": [[10.18, 7.1, 8.87], [1.22, 3.07, 10.66], [9.01, 1.55, 8.63], [3.71, 0.6, 10.0], [3.18, 10.04, 4.28], [4.06, 8.96, 1.77], [1.95, 6.8, 10.16], [1.62, 3.29, 3.03], [0.67, 0.56, 3.83], [4.42, 3.09, 8.29], [8.12, 0.9, 0.42], [5.63, 10.18, 6.05], [5.98, 9.84, 10.75], [1.61, 3.11, 7.71], [3.74, 2.76, 1.01], [10.81, 1.47, 6.33], [7.6, 7.95, 5.92], [4.6, 5.54, 10.13], [6.71, 1.9, 6.67], [0.54, 5.94, 1.76], [10.43, 4.31, 8.88], [1.47, 7.38, 4.45], [1.93, 9.61, 10.79]], "Zn": [[10.01, 8.2, 0.66], [10.97, 0.39, 0.04], [8.46, 5.4, 1.69], [7.48, 6.91, 9.75]]}}, "density": {"method": "The volume that VASP's r²SCAN+rVV10 gave after the learned potential's quench.", "known_error": "It was 4% from the measured density (root mean square) in 45 oxide glasses and dense films.", "g_per_cm3": 2.41}, "thermal_conductivity": {"method": "Calculated by the harmonic theory of Allen and Feldman, in r²SCAN+rVV10 without spin, by our plane-wave PAW DFT code. That relaxed the cell's atoms again at its volume, to 0.003 eV/Å, and found its force constants by perturbation theory, at 500 eV and Γ. They were interpolated to 4×4×4 wavevectors, with the long-ranged forces of the Born charges. A mode's diffusivity sums its couplings to the others by the heat flux, and we gave that sum's delta function a Gaussian's standard deviation of 1.6 meV, which is four spacings of the lower half of the modes. The modes have Bose–Einstein statistics, and the structure is frozen at every temperature. Anharmonicity, the long free paths of sound waves, any electrons' heat and a film's interfaces are left out.", "known_error": "It usually reads low, and it failed its check on films. For about 55 bulk oxide glasses at room temperature, it gave a median 0.8 of the measured value, and 0.65 to 1.1 for eight in ten. About a quarter of those were measured as diffusivities, which we multiplied by our own heat capacities. For 19 oxide and nitride films the median was 0.8 too, but that range was 0.5 to 1.6, and it predicted the changes between one laboratory's films no better than assuming none. In–Zn and In–Ga–Zn oxides read 0.45 to 0.75, and no oxide of Hf or Zr could be checked. Other temperatures are nearly unchecked, and the cold values can be much lower still, as Si₃N₄'s was at 100 K.", "at_300_k_w_per_m_k": 0.731, "along_x_y_and_z_at_300_k_w_per_m_k": [0.833, 0.785, 0.577], "by_temperature_w_per_m_k": {"100 K": 0.369, "150 K": 0.508, "200 K": 0.606, "250 K": 0.677, "300 K": 0.731, "400 K": 0.808, "500 K": 0.857, "600 K": 0.89}}, "dielectric_response": {"method": "Perturbation theory in r²SCAN+rVV10 by our DFT code, on a shifted 2×2×2 mesh, with the ions' part from the harmonic modes at Γ. One soft mode can dominate that part in a cell.", "known_error": "These weren't themselves checked against measurements. In 356 oxide cells both constants were a median 2% above those of a method in VASP, whose static constant erred by about 25% against measured oxides. That one was 1.6 to 1.8 times too high for five of nine films with much La or Zr, and only 0.4 to 0.6 of the four highest measured constants, those of Nb₂O₅, SrTa₂O₆, LaLuO₃ and a bismuth borate.", "electronic_dielectric_constant": 2.26, "static_dielectric_constant": 4.54, "mean_born_charges_e": {"B": 2.25, "O": -1.61, "Si": 3.23, "Zn": 1.95}}, "run_times": ["r²SCAN+rVV10 relaxation, perturbation theory with a field and Allen–Feldman sums in our DFT code (97 atoms): 405 s on 16 vCPUs (AMD EPYC)."]}